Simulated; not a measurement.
{"formula": "La6Ir2TeSe3", "space_group": "C2/m", "property": "band gap", "method": {"name": "HSE06, without phonons or spin–orbit coupling", "program": "dft", "known_error": "In our tests HSE06 closed several narrow gaps, of up to 0.3 eV, and an optical one of 0.75 eV. A zero can also be false where the real crystal has a lower symmetry."}, "notes": ["The calculation keeps the crystal's symmetry, so it could miss a gap that needs orbitals or charges to order, or atoms to pair."], "values": {"band_gap_eV": 0.0, "band_gap_with_spin_orbit_eV": null}, "structure": {"cell": {"a": 18.914, "b": 4.253, "c": 8.954, "beta": 104.97}, "sites": [["La", "4i", 0.1751, 0, 0.5732], ["La", "4i", 0.1755, 0, 0.1149], ["La", "4i", 0.485, 0, 0.7289], ["Ir", "4i", 0.3311, 0, 0.6643], ["Te", "2a", 0, 0, 0], ["Se", "2c", 0, 0, 0.5], ["Se", "4i", 0.3422, 0, 0.1606]], "relaxed_in": "r²SCAN+rVV10", "starting_structure": "a calculated one from the Alexandria database"}, "ground_state": {"method": "r²SCAN+rVV10", "program": "dft", "energy_above_hull_meV_per_atom": 22, "band_gap_eV": 0.0, "band_gap_with_spin_orbit_eV": 0.0, "magnetic_order": "none"}, "notes_on_the_results": {"notes": ["HSE06 with spin–orbit coupling wasn't run, since so plain a metal would have no gap with it either."]}, "run_times": {"this_property": ["HSE06 single point with band energies (12 atoms, 60 k-points, bands at 10 k-points): 63 s on 16 vCPUs (AMD EPYC).", "HSE06 single point (12 atoms, 60 k-points): 37 s on 16 vCPUs (AMD EPYC).", "Together these used 27 vCPU-minutes."]}}